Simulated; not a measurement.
{"formula": "CsTlSbF5", "space_group": "Cmcm", "property": "spin–orbit splittings at the band edges", "method": {"name": "r²SCAN with spin–orbit coupling", "program": "dft", "known_error": "In our tests on 11 semiconductors with no atom heavier than tellurium, r²SCAN's split-off energies were typically 5% under the measured ones (in Carrier and Wei, arXiv:cond-mat/0403409), while its gaps are usually too narrow, and its spin splittings have had only one test against measurement (Sakano et al., arXiv:1205.3005)."}, "notes": ["The bands, and so the gap, were made self-consistent with spin–orbit coupling, with no atom moved.", "The crystal has an inversion, which with time reversal keeps every level twofold, so no band's spins are split.", "The remaining notes are on the crystal's structure and ground state.", "Without spin–orbit coupling, the gap in r²SCAN of a halide of Tl or Pb is typically about 10% too narrow.", "With spin–orbit coupling a gap in r²SCAN is usually too narrow, so it needn't be nearer the real one than the gap without."], "values": {"r²SCAN_gap_without_the_coupling_eV": 4.59, "r²SCAN_gap_with_the_coupling_eV": 4.39, "valence_top_at": "Γ", "conduction_bottom_at": "Γ", "valence_spin_splitting_meV": 0, "valence_spin_splitting_coefficient_α_eV_Å": 0, "conduction_spin_splitting_meV": 0, "conduction_spin_splitting_coefficient_α_eV_Å": 0}, "structure": {"cell": {"a": 6.412, "b": 14.179, "c": 7.207}, "sites": [["Cs", "4c", 0, 0.0586, 0.25], ["Tl", "4c", 0, 0.7485, 0.25], ["Sb", "4c", 0, 0.4035, 0.25], ["F", "4c", 0, 0.2657, 0.25], ["F", "16h", 0.2333, 0.3765, 0.0552]], "relaxed_in": "r²SCAN", "starting_structure": "a calculated one, made by putting other elements into a structure from the Materials Project or the Crystallography Open Database and relaxing it with the learned potential PET-OMat"}, "ground_state": {"method": "r²SCAN", "program": "dft", "energy_above_hull_meV_per_atom": 16, "magnetic_order": "none"}, "notes_on_the_results": {"notes": ["Without the coupling, neither edge is a threefold level that lies clear of the other bands, so no split-off energy is given."]}, "run_times": {"this_property": ["r²SCAN+SOC single point with band energies (16 atoms, 36 k-points, with a search for the band edges over many further k-points): 16 s on 16 vCPUs (Intel Xeon)."]}}